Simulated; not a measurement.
{"formula": "BaZn2Sb2", "space_group": "Pnma", "property": "lattice thermal conductivity", "of": {"temperature_K": 600}, "method": {"name": "the phonons' Boltzmann equation with three-phonon, four-phonon and isotope scattering but none by electrons, and wave-like tunnelling between branches, on forces from r²SCAN+rVV10", "program": "The DFT code, phono3py 4.13 and FourPhonon 1.3, with our own scripts for the force constants", "known_error": "In our tests near 300 K, some in PBEsol, crystals that were too anharmonic for this method or had imaginary modes came out at 0.3 to 4 times the measured value."}, "notes": ["The crystal is taken as perfectly ordered, and any mixing of its elements on one kind of site, as in a solid solution, would usually lower the conductivity, and greatly if their masses differ widely.", "An element's sites are numbered in the order in which the structure lists them.", "The supercells' electrons are smeared by 0.2 eV, which weakens any anomaly that comes from the Fermi surface.", "Wavevectors q are in the reciprocal axes of the conventional cell.", "The values leave out spin–orbit coupling."], "caution": "Some of these results are doubtful; see the notes after them.", "structure": {"cell": {"a": 10.523, "b": 4.495, "c": 11.578}, "sites": [["Ba", "4c", 0.2452, 0.25, 0.1775], ["Zn", "4c", 0.0516, 0.25, 0.8801], ["Zn", "4c", 0.0975, 0.25, 0.4513], ["Sb", "4c", 0.3501, 0.25, 0.4628], ["Sb", "4c", 0.476, 0.25, 0.8385]], "relaxed_in": "r²SCAN+rVV10", "starting_structure": "a calculated one from the Materials Project"}, "values": {"conductivity_W_per_m_K": null}, "ground_state": {"method": "r²SCAN+rVV10", "program": "dft", "energy_above_hull_meV_per_atom": 0, "magnetic_order": "none"}, "notes_on_the_results": {"notes": ["The conductivity isn't settled, since in displacements as large as thermal motion's at 600 K the cubic forces are 33.2% of the harmonic ones, and we trust force constants of the lattice at rest only up to 30%. Its phonons' widths are on average 5.1% of their frequencies. The fitted force constants give no imaginary phonon.", "The solution itself came to 0.79 W/(m K), as a mean over directions. That and the figures below may be far off, and count as no values. In our tests, crystals that were too anharmonic mostly came out at 0.4 to 0.9 times their measured conductivities, but CuI at 4 times. The force constants were fitted to the forces in 70 randomly displaced supercells, without the long-range forces of Born charges, which need a gap.", "By direction, the solution came to 0.55 W/(m K) along a, 1.13 along b and 0.68 along c.", "In r²SCAN+rVV10 the crystal has no gap, or one of under 0.1 eV. Heat that electrons carry, which is most of a good metal's, is left out, and so is their scattering of phonons. In our test, InAs, InSb and black phosphorus, whose calculated gaps are under 0.1 eV, came within 13% of their measured conductivities. Cu, TiC and θ-TaN came within 15% of the lattice's part in published calculations that have that scattering, but W was 4 times as high. Al was about 2 to 3.5 times as high as published even without it. TiN, HfN, TaC and NbC, which were checked for their high values, were 4 to 9 times as high as published lattice parts.", "The heat capacity is 1.50 MJ/(m³ K). In displacements as large as classical thermal motion's, the cubic forces are 33% of the harmonic ones. The strongest bonds set that figure, which says little of a loosely held atom. Over all the modes, most of which carry little heat, the phonons' widths are on average 5.1% of their frequencies. Four-phonon collisions make 17% of the scattering of those that carry the heat.", "Half of the heat is carried by phonons below 39 cm⁻¹, and nine tenths below 88, in a spectrum that reaches 198. Half is carried by free paths of over 5.8 nm, in modes that hold 1.9% of the heat capacity. Half is carried by phonons that are faster than 1.6 km/s, and half by those that live longer than 3.8 ps. These medians follow whichever modes still carry the heat, so more scattering can raise them. Those figures are of the mean over directions. In the worst one, half of the heat is carried by modes that hold 0.51% of the heat capacity, and the carriers' velocities have a median component that way of 1.2 km/s, and their lifetimes a median of 5.4 ps. In the best, those are 2.1%, 1.3 km/s and 3.1 ps.", "By frequency, in steps of 20 cm⁻¹ from zero, the shares of the heat are 15, 37, 25, 12, 4 and 4%, with 4% above 120. By branch, counted from the lowest at each wavevector, the first 6 carry 15, 18, 18, 4, 2 and 3%, and the other 54 together 39%.", "These are the 8 modes with the largest shares of the heat on this mesh of 325 wavevectors, each with its number of equivalent wavevectors, its frequency, speed and lifetime, and their joint share: branch 3 at q = (0, 0, 1/5), ×2, 21 cm⁻¹, 3.5 km/s, 23 ps, 3.9%; branch 2 at q = (1/5, 1/13, 0), ×4, 16 cm⁻¹, 1.8 km/s, 33 ps, 2.6%; branch 3 at q = (0, 1/13, 0), ×2, 21 cm⁻¹, 3.6 km/s, 14 ps, 2.5%; branch 3 at q = (0, 1/13, 1/5), ×4, 30 cm⁻¹, 3.3 km/s, 8.3 ps, 2.2%; branch 3 at q = (1/5, 0, 1/5), ×4, 29 cm⁻¹, 3.0 km/s, 9.0 ps, 2.0%; branch 3 at q = (1/5, 0, 0), ×2, 20 cm⁻¹, 3.1 km/s, 12 ps, 1.9%; branch 2 at q = (0, 1/13, 1/5), ×4, 17 cm⁻¹, 2.0 km/s, 19 ps, 1.9%; branch 2 at q = (1/5, 1/13, 1/5), ×8, 21 cm⁻¹, 1.9 km/s, 9.8 ps, 1.6%. The modes nearest Γ also stand for the longer waves that the mesh misses, so their shares, and those of the lowest frequencies, depend on the mesh. The four-phonon rates are sampled at random, so the lifetime and share of a mode that is scattered mostly that way can be far off.", "It would be 18% higher without four-phonon scattering, the same with one isotope of each element, and 1% lower by relaxation times, which treat every collision as resisting the flow. Tunnelling between modes gives 23% of it, or 0.18 W/(m K), which is left out of the shares of the heat above. Our own correction for the longest sound waves, which phono3py's mesh samples poorly, gives 9% of the conductivity. In grains of 100 nm, whose walls scatter every phonon, it is 0.71 W/(m K), or 90% as much. That includes 0.18 W/(m K) of tunnelling, which was calculated again with the walls' scattering added to the modes' widths. Of the heat in those grains, tunnelling aside, half is carried below 43 cm⁻¹ and nine tenths below 95, and the lowest three branches carry 45%. With tunnelling, the conductivity within such a grain is 0.49 W/(m K) along a, 1.03 along b and 0.60 along c. Tunnelling isn't calculated again for the mean values without four-phonon scattering and with one isotope of each element, but is held at 0.18 W/(m K).", "By the fitted force constants, the lowest optical mode at Γ is 32 cm⁻¹, moving the atoms mostly along b, with 57% of its kinetic energy on Sb (44% on Sb2 and 13% on Sb1), 31% on Zn (24% on Zn2) and 13% on Ba; and the lowest mode of the waves that double the cell, at q = (0, 0, 1/2), is 25 cm⁻¹, moving the atoms mostly along a, with 45% of its kinetic energy on Sb (24% on Sb2 and 22% on Sb1), 31% on Ba and 24% on Zn (13% on Zn2 and 11% on Zn1). Under 40 cm⁻¹ the fit can be off by tens of cm⁻¹, and can hide a weak instability. A mode can be low because its atoms are heavy, so these shares needn't show which atom is held most loosely.", "At 600 K its phonons are strongly damped. Heat then also shifts their frequencies, which is left out, and can change the value by a third or more.", "A separate calculation of its harmonic spectrum, by frozen waves, found no imaginary mode at its own wavevectors.", "The remaining notes are on the crystal's structure and ground state.", "Learned potentials relaxed some other structures of this formula and put them higher, and DFT didn't calculate them, so one may still be lower.", "In r²SCAN+rVV10, a gap as narrow as this crystal's is often half the real one, or less."]}, "run_times": {"this_property": ["Drawing of randomly displaced supercells: 2 s on 4 vCPUs (AMD EPYC).", "r²SCAN+rVV10 single point, 74 runs: from 29 s (60 atoms, 12 k-points) to 3.3 min (100 atoms, 24 k-points) on 16 vCPUs (AMD EPYC), summing to 93 min.", "phono3py and FourPhonon, phonon Boltzmann transport with three-phonon scattering and randomly sampled four-phonon processes, after a fit of force constants to given forces (20 atoms, 325 three-phonon q-points): 3.0 min on 16 vCPUs (AMD EPYC).", "Together these used 26 vCPU-hours."]}}